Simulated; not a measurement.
{"formula": "Ba2CrNbS6", "space_group": "C2/m", "property": "dielectric response", "method": {"name": "r²SCAN finite displacements for the vibrations and the Born charges, by forces and Berry phases, and HSE06 perturbation theory for the electronic permittivity, at 0 K, in its magnetic order", "program": "dft", "known_error": "In our tests of this method on magnetic insulators in which HSE06 gave a value, most of them with a U, the electronic permittivity was typically 5% from the measured one (12 crystals, whose mean errors reached 10%), and the static one typically 7% (15, many measured at room temperature, whose mean errors reached 21%)."}, "notes": ["Perturbation theory here doesn't take r²SCAN with spin, so the electronic permittivity is HSE06's, on the same structure.", "The indices and the reflectance, at normal incidence, hold well below the gap and above the vibrations, and the polarisability is by Clausius and Mossotti's relation. A single permittivity is a mean over directions, and the single index and the reflectance follow from the mean electronic permittivity. The principal indices are listed lowest first, and the birefringence is their spread.", "Tensors have x along a and y in the plane of a and b, and a Born tensor is that of the atom at its site's listed position, with a row for each direction of the field. An element's sites are numbered in the structure's order.", "The listed frequencies are harmonic, at Γ and transverse, with each degenerate set given once. Stability away from Γ wasn't calculated.", "The remaining notes are on the crystal's structure and ground state.", "r²SCAN can choose the wrong magnetic order, or give one to a crystal that really has none."], "caution": "Some of these results are doubtful; see the notes after them.", "values": {"static_permittivity": 44.1, "electronic_permittivity": 8.93, "ionic_permittivity": 35.2, "refractive_index": 2.99, "principal_refractive_indices": [2.9, 2.901, 3.155], "birefringence": 0.255, "reflectance_below_the_gap": 0.248, "electronic_polarisability_Å3_per_formula_unit": 40.0, "static_permittivity_tensor": [[39.7, 0, -6.5], [0, 39.5, 0], [-6.5, 0, 53.0]], "electronic_permittivity_tensor": [[8.44, 0, -0.19], [0, 8.41, 0], [-0.19, 0, 9.93]], "born_charges_e": [{"site": "Ba1", "mean": 2.92, "tensor": [[2.95, 0, 0.33], [0, 2.86, 0], [0.15, 0, 2.94]]}, {"site": "Ba2", "mean": 3.06, "tensor": [[3.12, 0, -0.08], [0, 3.33, 0], [0, 0, 2.73]]}, {"site": "Cr", "mean": 2.71, "tensor": [[2.4, 0, -0.24], [0, 2.42, 0], [-0.34, 0, 3.3]]}, {"site": "Nb1", "mean": 10.91, "tensor": [[11.14, 0, -1.14], [0, 11.11, 0], [0.95, 0, 10.46]]}, {"site": "Nb2", "mean": 7.77, "tensor": [[5.14, 0, -0.48], [0, 5.22, 0], [-0.6, 0, 12.95]]}, {"site": "S1", "mean": -3.28, "tensor": [[-5.05, 0, -1.51], [0, -1.68, 0], [-2.06, 0, -3.12]]}, {"site": "S2", "mean": -2.69, "tensor": [[-3.21, 0, 0.24], [0, -1.56, 0], [0.21, 0, -3.29]]}, {"site": "S3", "mean": -3.44, "tensor": [[-2.46, -1.39, 1.2], [-1.21, -4.2, 1.88], [0.98, 1.8, -3.66]]}, {"site": "S4", "mean": -2.58, "tensor": [[-1.72, 0.5, -0.17], [0.42, -2.56, 0.74], [-0.05, 0.58, -3.47]]}], "infrared_active_frequencies_cm-1": [20, 50, 54, 62, 69, 70, 79, 83, 95, 112, 118, 127, 138, 138, 146, 150, 156, 174, 191, 205, 237, 248, 252, 267, 290, 304, 310, 313, 350, 388], "permittivity_that_each_adds": [3.83, 1.02, 0.9, 0.43, 0.99, 0.56, 0.62, 0.97, 1.04, 0.16, 0.06, 0.58, 4.39, 6.7, 5.12, 3.64, 0.71, 0.31, 0.05, 0.04, 0.11, 0.08, 0.1, 0.4, 0.59, 0.03, 0.95, 0.45, 0.28, 0.04], "other_optical_frequencies_cm-1": [15, 35, 45, 58, 68, 74, 81, 91, 105, 111, 116, 133, 191, 193, 210, 212, 215, 226, 242, 243, 299, 303, 311, 315, 316, 380, 424], "highest_polar_longitudinal_frequency_cm-1": 405}, "structure": {"cell": {"a": 11.84, "b": 6.819, "c": 12.382, "beta": 112.58}, "sites": [["Ba", "4i", 0.1276, 0, 0.3667], ["Ba", "4i", 0.2868, 0, 0.8772], ["Cr", "4i", 0.4266, 0, 0.2432], ["Nb", "2a", 0, 0, 0], ["Nb", "2d", 0, 0.5, 0.5], ["S", "4i", 0.222, 0, 0.1001], ["S", "4i", 0.3671, 0, 0.6106], ["S", "8j", 0.0147, 0.2516, 0.8652], ["S", "8j", 0.1226, 0.257, 0.6425]], "relaxed_in": "r²SCAN", "starting_structure": "a calculated one from the Alexandria database"}, "ground_state": {"method": "r²SCAN", "program": "dft", "energy_above_hull_meV_per_atom": 24, "magnetic_order": "antiferromagnetic"}, "notes_on_the_results": {"notes": ["Those differ slightly, which adds to the error of any difference between the runs, and can by itself fail a check.", "Of the 35.2 that the ions add to the mean permittivity, 6.70 comes from the vibration at 138 cm⁻¹ (kinetic energy 46% S, 42% Nb and 10% Ba), 5.12 from that at 146 cm⁻¹ (51% Nb and 44% S) and 4.39 from that at 138 cm⁻¹ (51% S and 46% Nb). The lowest vibration that adds 0.1 or more is at 20 cm⁻¹ (73% Ba and 18% S), and adds 3.83. The polar vibrations' mean frequency, weighted by what each adds and taken over inverse squares, is 54 cm⁻¹.", "The lowest optical vibration's kinetic energy is 62% S and 34% Ba, and the highest one's 96% S.", "The lowest frequency is too near zero to tell whether the crystal would distort, since for such a vibration a real one under 20 cm⁻¹ can't be told from an imaginary one.", "Where the gap without exact exchange is narrow or closed, as it is here, HSE06's electronic permittivity can be far off.", "Whether it has a gap depends on its magnetic state, since it is a metal in at least one other that was tried.", "The structure's symmetry forbids piezoelectricity.", "A comparison in PBEsol, with a U of 2.8 eV on Cr, on the crystal relaxed again, gave no result. One of its runs stopped before its end. That relaxation, and any run in PBEsol with phonons or Berry phases, count in this record's times, but not in its values.", "The remaining notes are on the crystal's structure and ground state.", "The crystal's relaxation began in space group R-3m with 20 atoms in the primitive cell, and didn't keep that symmetry.", "Without a U, the gap in r²SCAN of a compound with moments on an open d shell can be several times too narrow."]}, "run_times": {"this_property": ["r²SCAN finite-difference Γ-point phonons with their ground state (40 atoms, 24 k-points, spin-polarised): 62 min on 16 vCPUs (Intel Xeon).", "r²SCAN single point with Berry-phase polarisation, 37 runs (40 atoms, 144 k-points, spin-polarised): 71 s to 12 min each on 16 vCPUs, summing to 2.7 h.", "HSE06 single point (40 atoms, 12 k-points, spin-polarised): 95 s on 16 vCPUs (AMD EPYC).", "HSE06 DFPT permittivity and Born charges with their ground state (40 atoms, 12 k-points, further k-points of its own for the field's response, spin-polarised): 2.8 h on 32 vCPUs (Intel Xeon).", "r²SCAN finite-difference Γ-point phonons with their ground state (40 atoms, 120 k-points, spin-polarised): 4.1 h on 16 vCPUs (AMD EPYC).", "PBEsol+U single point, 2 runs (40 atoms, spin-polarised): 15 s (12 k-points) and 29 s (48 k-points) on 16 vCPUs (AMD EPYC).", "PBEsol+U relaxation (40 atoms, 24 k-points, spin-polarised, 6 steps): 46 s on 16 vCPUs (AMD EPYC).", "PBEsol+U single point with band energies, 3 runs (40 atoms, 48 k-points, spin-polarised): from 38 s (bands at 11 k-points) to 78 s (bands at 42 k-points) on 16 vCPUs (AMD EPYC), summing to 2.9 min.", "PBEsol+U DFPT Γ-point phonons, permittivity and Born charges with their ground state, unfinished (40 atoms, 48 k-points, spin-polarised): 2.2 h on 32 vCPUs (Intel Xeon).", "Together these used 287 vCPU-hours."]}}